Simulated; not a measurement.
{"conductor": "Ag (fcc)", "space_group": "Fm-3m (225)", "shape": "a free-standing wire along [111]", "atoms_in_the_bare_cut's_repeat": "Ag31", "nominal_diameter_nm_at_r²SCAN's_lattice": 0.98, "series": ["The wires of Ag (fcc) along [111]"], "about": "The ballistic conductance counts the channels that are open along the current, with the atoms at rest. It's the most that this perfect periodic structure could pass, with ideal contacts, and isn't a resistivity: a real line conducts far less once it's longer than a mean free path, and roughness can scatter its surface's states most.", "method": "Plane-wave PAW DFT in VASP, in r²SCAN, PBEsol, RPBE and PBEsol+SOC, at 450 eV, with the datasets Ag, about 11 Å of vacuum and no dipole correction. The structure is r²SCAN's, and in PBEsol and RPBE it's scaled evenly to that method's own bulk volume, without being relaxed again. PBEsol+SOC adds spin–orbit coupling to PBEsol's converged potential, without further self-consistency. The self-consistent run, which gives the work function, has a Gaussian smearing of 0.06 eV, and k-points that span 60 Å or more. In its fixed potential we took the bands and their slopes at 27 k-points in r²SCAN, on a mesh that is 3 times as fine near the Fermi level. Our own script then continued each level linearly across its cell of that mesh, found the chemical potential at 300 K, and averaged the number of open channels over the electrons' energies. The bulk's values are calculated likewise, along the same direction. The nominal diameter and cross-section are those of a cylinder that holds the conductor's atoms at the bulk's mean volume for an atom. The excess energy is at 0 K, over as much of the bulk crystal as its atoms make. 1 fΩ m² is 10⁻¹⁵ Ω m², and one quantum is 77.5 µS.", "structure_found_by": "Of the round cuts of about this diameter through the crystal, we took the one that breaks the fewest bonds for its girth, by a count of bonds and not by DFT. It keeps r²SCAN's bulk lattice along its axis, in the shortest repeat. PBEsol relaxed all its atoms, both as cut and from a shaken start with no symmetry. The shaken one ended no lower, to within 9 meV, so r²SCAN then relaxed the other. Longer repeats and other packings weren't searched, so it needn't be the lowest form, and a real wire might reconstruct or break up. r²SCAN's relaxation has 0.1 eV of smearing, and k-points that span 40 Å or more. With those it also tried a start with parallel moments and one with mixed signs. No moment of 0.1 μB stayed that lowers the cell by 3 meV, so the final runs start with no spin.", "tests": "Our sums gave free electrons' exact conductance within 1% in one, two and three dimensions, but they can miscount at a node or a small gap, usually upwards, unless the mesh there is very fine. Several metals' bulk conductances are within about 1% of those that a second code, our DFT code, gave by another method, and CoSi's and CuAl2's within 3%. A finer mesh moved most tested bulks' by at most about 1%. In six wires, of Cu, Ru, Mo, NiAl, CoSi and NbAs, a cutoff of 600 eV, 5 Å more vacuum or denser k-points in the self-consistent run moved r²SCAN's conductance by at most 1.3%, its excess energy by 0.2% and its work function by 0.09 eV (2%). Two other settings matter more. ", "lab_check": "The conductance hasn't been checked against measurements. The work functions missed our check, on 24 clean faces of ten elements, in films of 1.5 nm or more, against Derry, Kern and Worth's recommended values (as arXiv:1902.07811 quotes them). On average r²SCAN's were 0.28 eV (5.9%) off, PBEsol's 0.20 eV (4.2%) and RPBE's 0.41 eV (8.7%), mostly too low, where our mark was 5%. Their changes between faces were 38 to 43% off, against a mark of 35%, though about 89% had the right sign.", "results": {"r²SCAN": {"ballistic_conductance_along": {"[111]": {"in_quanta_of_2e2_over_h": 5.5, "per_area_of_the_cross_section_per_fOhm_m2": 0.565, "the_bulk's_per_fOhm_m2": 0.865, "over_the_bulk's": 0.653, "quanta_with_the_chemical_potential_shifted_by_eV": {"-0.2": 3.86, "-0.1": 6.03, "+0.1": 4.98, "+0.2": 5.09}, "conductivity_over_the_bulk's_if_all_states_had_one_lifetime": 0.352}}, "density_of_states_at_the_chemical_potential_per_eV_and_atom_of_the_conductor": 0.407, "the_bulk's_density_of_states": 0.258, "work_function_eV": 4.01, "excess_energy_eV_per_atom": 0.506, "excess_energy_per_nominal_surface_J_m2": 1.15}, "PBEsol": {"lengths_scaled_by": 0.9872, "ballistic_conductance_along": {"[111]": {"in_quanta_of_2e2_over_h": 5.53, "per_area_of_the_cross_section_per_fOhm_m2": 0.583, "the_bulk's_per_fOhm_m2": 0.881, "over_the_bulk's": 0.662, "quanta_with_the_chemical_potential_shifted_by_eV": {"-0.2": 3.51, "-0.1": 6.01, "+0.1": 5.05, "+0.2": 5.65}, "conductivity_over_the_bulk's_if_all_states_had_one_lifetime": 0.35}}, "density_of_states_at_the_chemical_potential_per_eV_and_atom_of_the_conductor": 0.411, "the_bulk's_density_of_states": 0.262, "work_function_eV": 4.17, "excess_energy_eV_per_atom": 0.541, "excess_energy_per_nominal_surface_J_m2": 1.26}, "RPBE": {"lengths_scaled_by": 1.0253, "ballistic_conductance_along": {"[111]": {"in_quanta_of_2e2_over_h": 4.82, "per_area_of_the_cross_section_per_fOhm_m2": 0.471, "the_bulk's_per_fOhm_m2": 0.826, "over_the_bulk's": 0.57, "quanta_with_the_chemical_potential_shifted_by_eV": {"-0.2": 3.21, "-0.1": 5.79, "+0.1": 4.94, "+0.2": 4.96}, "conductivity_over_the_bulk's_if_all_states_had_one_lifetime": 0.326}}, "density_of_states_at_the_chemical_potential_per_eV_and_atom_of_the_conductor": 0.383, "the_bulk's_density_of_states": 0.284, "work_function_eV": 3.88, "excess_energy_eV_per_atom": 0.325, "excess_energy_per_nominal_surface_J_m2": 0.7}, "PBEsol+SOC": {"lengths_scaled_by": 0.9872, "ballistic_conductance_along": {"[111]": {"in_quanta_of_2e2_over_h": 5.56, "per_area_of_the_cross_section_per_fOhm_m2": 0.586, "the_bulk's_per_fOhm_m2": 0.88, "over_the_bulk's": 0.666, "quanta_with_the_chemical_potential_shifted_by_eV": {"-0.2": 3.37, "-0.1": 6.1, "+0.1": 4.79, "+0.2": 5.0}, "conductivity_over_the_bulk's_if_all_states_had_one_lifetime": 0.332}}, "density_of_states_at_the_chemical_potential_per_eV_and_atom_of_the_conductor": 0.425, "the_bulk's_density_of_states": 0.263}}, "agreement_on_the_conductance_per_area": {"[111]": {"range_across_methods_as_percent_of_their_mean": 21, "it_is": "below the bulk's in every method"}}, "inside_the_wire": {"about": "In r²SCAN. The shares of the conductance along [111] weigh each state by its projections on the atoms' spheres, which favour d orbitals.", "a_bond_joins_atoms_of_the_ideal_cut_within_A": 3.48, "percent_of_the_bulk's_bonds_lost": 29, "mean_change_in_a_bond's_length_percent": -1.5, "widest_distance_across_between_nuclei_A": 8.5, "percent_of_atoms_that_lost_a_bond": 77, "percent_of_the_conductance_on_those": 68}, "structure_in_r²SCAN": {"repeat_A": [[7.1102, 0.0, 0.0]], "currents'_directions": {"[111]": [1.0, 0.0, 0.0]}, "atoms_A": [["Ag", 0.0, 4.975, 8.617], ["Ag", 4.772, 5.789, 10.026], ["Ag", 2.338, 4.161, 7.208], ["Ag", 2.338, 6.602, 8.617], ["Ag", 4.772, 3.348, 8.617], ["Ag", 4.772, 5.789, 7.208], ["Ag", 2.338, 4.161, 10.026], ["Ag", 0.0, 7.496, 10.073], ["Ag", 0.0, 2.454, 7.161], ["Ag", 0.0, 4.975, 5.706], ["Ag", 0.0, 4.975, 11.528], ["Ag", 0.0, 7.496, 7.161], ["Ag", 0.0, 2.454, 10.073], ["Ag", 4.799, 3.291, 5.7], ["Ag", 2.311, 6.659, 11.534], ["Ag", 4.799, 8.344, 8.617], ["Ag", 2.311, 1.606, 8.617], ["Ag", 2.311, 6.659, 5.7], ["Ag", 4.799, 3.291, 11.534], ["Ag", 2.406, 9.003, 10.016], ["Ag", 2.406, 1.749, 5.828], ["Ag", 4.704, 8.201, 11.406], ["Ag", 4.704, 0.947, 7.218], ["Ag", 4.704, 5.778, 12.805], ["Ag", 2.406, 9.003, 7.218], ["Ag", 2.406, 4.172, 4.429], ["Ag", 4.704, 0.947, 10.016], ["Ag", 2.406, 4.173, 12.805], ["Ag", 4.704, 5.777, 4.429], ["Ag", 2.406, 1.749, 11.406], ["Ag", 4.704, 8.201, 5.828]]}, "run_times": ["r²SCAN relaxation of a bulk crystal, in VASP (1 atoms): 16 s on 16 vCPUs (Intel Xeon).", "r²SCAN bands of a bulk crystal, in VASP (1 atoms): 154 s on 16 vCPUs (AMD EPYC).", "PBEsol relaxation of a bulk crystal, in VASP, 2 runs (1 atoms): 5 to 8 s each on 16 vCPUs (Intel Xeon).", "PBEsol bands of a bulk crystal, in VASP (1 atoms): 69 s on 16 vCPUs (AMD EPYC).", "RPBE relaxation of a bulk crystal, in VASP, 2 runs (1 atoms): 6 to 12 s each on 16 vCPUs (Intel Xeon).", "RPBE bands of a bulk crystal, in VASP (1 atoms): 113 s on 16 vCPUs (Intel Xeon).", "PBEsol bands with spin–orbit coupling of a bulk crystal, in VASP (1 atoms): 325 s on 16 vCPUs (Intel Xeon).", "PBEsol relaxation of a wire, in VASP, 2 runs (31 atoms): 397 to 533 s each on 32 vCPUs (AMD EPYC).", "r²SCAN relaxation of a wire, in VASP (31 atoms): 677 s on 32 vCPUs (AMD EPYC).", "r²SCAN single point of a wire, in VASP, 2 runs (31 atoms): 661 to 725 s each on 32 vCPUs (AMD EPYC, Intel Xeon).", "r²SCAN bands of a wire, in VASP (31 atoms): 2,417 s on 32 vCPUs (Intel Xeon).", "r²SCAN single point of a bulk crystal, in VASP (1 atoms): 55 s on 16 vCPUs (Intel Xeon).", "PBEsol bands of a wire, in VASP (31 atoms): 1,242 s on 32 vCPUs (AMD EPYC).", "PBEsol single point of a bulk crystal, in VASP (1 atoms): 23 s on 16 vCPUs (Intel Xeon).", "RPBE bands of a wire, in VASP (31 atoms): 1,776 s on 32 vCPUs (AMD EPYC).", "RPBE single point of a bulk crystal, in VASP (1 atoms): 54 s on 16 vCPUs (AMD EPYC).", "PBEsol bands with spin–orbit coupling of a wire, in VASP (31 atoms): 4,560 s on 32 vCPUs (AMD EPYC)."]}